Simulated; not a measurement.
{"formula": "Na3Tl2NiO6", "space_group": "C2/m", "property": "effective masses", "method": {"name": "r²SCAN+U without spin–orbit coupling or phonons, as the bare bands' conductivity masses, averaged over each edge's carriers at 300 K", "program": "The DFT code and BoltzTraP2 26.3.1"}, "notes": ["A carrier's mass is the harmonic mean over directions.", "The distance to the next band is the least at one k-point, among the states within 0.1 eV of the edge.", "The masses are averaged over magnetic domains.", "The moments are held in their order, which a real crystal may have lost at 300 K. Another order, even of nearly the same energy, can halve or double a heavy mass.", "These masses can depend strongly on the U, and with the same U two codes differed by a quarter in one of our tests. Real carriers in such a crystal may hop as small polarons, which are left out.", "The remaining notes are on the crystal's structure and ground state.", "In our tests on oxides, the gap in r²SCAN with a U missed measured ones by 0.5 eV on average, and was about as often too wide as too narrow.", "r²SCAN+U can choose the wrong magnetic order, or give one to a crystal that really has none."], "caution": "Some of these results are doubtful; see the notes after them.", "structure": {"cell": {"a": 5.571, "b": 9.819, "c": 5.68, "beta": 108.54}, "sites": [["Na", "2a", 0, 0, 0], ["Na", "4g", 0, 0.3373, 0], ["Tl", "4h", 0, 0.1689, 0.5], ["Ni", "2d", 0, 0.5, 0.5], ["O", "4i", 0.2837, 0, 0.7007], ["O", "8j", 0.2291, 0.3477, 0.7196]], "relaxed_in": "r²SCAN+U (U = 2.4 eV on Ni)", "starting_structure": "a calculated one from the Alexandria database"}, "values": {"electron_mass_mₑ": 6.2, "electron_masses_by_direction_mₑ": {"at 7° from a": 3.7, "along b": 8.8, "at 7° from the normal to the ab plane": 10}, "electron_density_of_states_mass_mₑ": 7.2, "effective_density_of_conduction_states_at_300_K_per_cm3": 4.9e+20, "distance_to_the_next_conduction_band_of_its_spin_eV": 0.96, "hole_mass_mₑ": 4.5, "hole_masses_by_direction_mₑ": {"along b": 2.5, "at 13° from the normal to the bc plane": 6.1, "at 13° from c": 9.9}, "hole_density_of_states_mass_mₑ": 3.9, "effective_density_of_valence_states_at_300_K_per_cm3": 1.9e+20, "distance_to_the_next_valence_band_of_its_spin_eV": 0.31}, "ground_state": {"method": "r²SCAN+U", "program": "dft", "energy_above_hull_meV_per_atom": 51, "magnetic_order": "antiferromagnetic"}, "notes_on_the_results": {"notes": ["The gap of these bands, 0.77 eV, is well under HSE06's, 2.11, but HSE06 can overstate the gaps of such compounds, so either may be the nearer.", "The magnetic cell is twice as large as the crystal's primitive cell. That folds the bands, so the next band can be the same one, brought from another wavevector."], "on_the_method": {"known_error": "We have no test on magnets or on bands as narrow as its electrons' and holes', whose masses depend strongly on the functional and the U, and whose real carriers often hop as small polarons."}}, "run_times": {"this_property": ["r²SCAN+U single point with band energies, 5 runs (24 atoms, 144 k-points, spin-polarised): from 41 s (bands at 1 k-point) to 3.1 min (bands at 282 k-points) on 16 vCPUs (Intel Xeon), summing to 8.3 min.", "BoltzTraP2, band interpolation and Boltzmann transport (24 atoms, 10 bands, 348 irreducible k-points): 5 s on 4 vCPUs (AMD EPYC).", "Together these used 2.2 vCPU-hours."]}}